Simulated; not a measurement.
{"formula": "Nb14WFe", "space_group": "P4/mmm", "property": "plasma frequency and Fermi velocity", "method": {"name": "r²SCAN", "program": "The DFT code and BoltzTraP2 26.3.1", "known_error": "In our tests on 28 metals, its plasma frequencies missed the measured ones by 13% in the median and were mostly too high, most of all in the magnets Fe and FeSn, at 1.7 and 2.6 times the measured."}, "notes": ["BoltzTraP2 interpolated the bands from 484 irreducible k-points. The sums over the Fermi surface are at 300 K, without spin–orbit coupling. The plasma frequency is Drude's, unscreened. All electrons are taken to have one mean free path λ, which isn't calculated. Correlations that make electrons heavier are left out.", "These are the figures of the magnetic order that is given, and can change much with that order.", "The remaining notes are on the crystal's structure and ground state.", "r²SCAN puts the magnetic metals Cr, Fe and Co too low in energy beside many of their compounds, so one that has been made can seem unstable, most of all where that element is among its competing phases.", "r²SCAN can give a metal moments that are too large, or that the real one lacks, and can choose the wrong order."], "values": {"plasma_frequency_eV": 6.72, "rms_fermi_velocity_1e5_m_per_s": 5.28, "resistivity_times_mean_free_path_1e-16_ohm_m2": 6.23, "lowest_plasma_frequency_eV": 6.64, "highest_plasma_frequency_eV": 6.75, "resistivity_times_mean_free_path_along_best_axis_1e-16_ohm_m2": 6.16, "resistivity_times_mean_free_path_along_worst_axis_1e-16_ohm_m2": 6.37, "spin_polarisation_of_current_percent": -12}, "structure": {"cell": {"a": 6.528, "c": 6.551}, "sites": [["Nb", "1a", 0, 0, 0], ["Nb", "1c", 0.5, 0.5, 0], ["Nb", "2e", 0, 0.5, 0.5], ["Nb", "2f", 0, 0.5, 0], ["Nb", "8r", 0.2505, 0.2505, 0.2551], ["W", "1b", 0, 0, 0.5], ["Fe", "1d", 0.5, 0.5, 0.5]], "relaxed_in": "r²SCAN", "starting_structure": "a calculated one from the Alexandria database"}, "ground_state": {"method": "r²SCAN", "program": "dft", "energy_above_hull_meV_per_atom": 27, "magnetic_order": "ferromagnetic"}, "notes_on_the_results": {"notes": ["The plasma frequency is 6.75 eV in the ab plane and 6.64 along c, with a root mean square of 6.72.", "The resistivity times λ is 6.16 × 10⁻¹⁶ Ω m² in the ab plane and 6.37 along c, with a harmonic mean of 6.23.", "The mean plasma frequency is 4.45 eV for the majority spin and 5.03 eV for the minority spin, which add in squares. In these sums the two spins have 0.47 and 0.61 states per eV and atom, with root-mean-square velocities of 5.30 and 5.27 × 10⁵ m/s. With one relaxation time, the current's spin polarisation is 12%, in favour of the minority spin."]}, "run_times": {"this_property": ["r²SCAN single point with band energies, 8 runs (16 atoms, 768 k-points, spin-polarised): from 42 s (bands at 36 k-points) to 2.5 min (bands at 80 k-points) on 16 vCPUs, summing to 10 min.", "BoltzTraP2, band interpolation and Boltzmann transport, 4 runs (16 atoms): from 11 s (32 bands, 36 irreducible k-points) to 19 s (34 bands, 484 irreducible k-points) on 4 vCPUs (AMD EPYC), summing to 53 s.", "Together these used 2.7 vCPU-hours."]}}